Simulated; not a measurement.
{"formula": "RhInSb", "space_group": "F-43m", "property": "optical response and colour of a metal", "method": {"name": "r²SCAN", "program": "dft", "known_error": "In our tests on 21 metals, its reflectance near 633 nm missed the measured one by 4 percentage points in the median, but by 19 to 28 in copper, TiN and AuAl₂, and in an earlier test by 38 in VN."}, "notes": ["The spectrum is that of independent particles, without local fields or spin–orbit coupling. The free electrons' damping isn't calculated, but taken as 0.1 eV. The transitions between bands are smeared by 0.1 eV, and their lifetimes, which would smooth peaks and dips, are left out.", "A reflectance is a flat surface's at normal incidence, and the colour is that of its mirror reflection in daylight. They and ε are means over polarisations. The film is free-standing and has that mean ε, and the sunlight is AM1.5G. The sphere is far smaller than the wavelength, and a value for a range is a mean over photon energy. The dip is the lowest clear local minimum from 390 to 750 nm, and its place is only rough.", "The lowest plasmon is taken as the first energy at which ε₁ rises through zero with an ε₂ under 2, or under 5 if that zero is sharp. The strongest peak of energy loss can lie far higher. Over 8 eV ε₁ often grazes zero, so the plasmon can be many eV wide, and another zero could have counted. Its energy hasn't been tested against measurement."], "values": {"unscreened_plasma_energy_of_free_electrons_eV": 5.79, "lowest_plasmon_eV": 14.09, "interband_onset_eV": null, "reflectance_percent": {"450 nm": 55, "550 nm": 50, "633 nm": 48, "650 nm": 47}, "permittivity_at_633_nm": {"ε1": 3.3, "ε2": 17}, "dip_in_reflectance": {"wavelength_nm": 670, "reflectance_percent": 46}, "interband_ε2": {"0.5 eV": 17, "0.75 eV": 19, "1 eV": 18, "1.25 eV": 16, "1.5 eV": 14, "2 eV": 17, "3 eV": 8.4, "5 eV": 10}, "colour_CIELAB": {"L*": 76, "a*": 0, "b*": -4, "C*": 4}, "sunlight_absorbed_by_an_opaque_piece_percent": 42, "daylight_through_a_10_nm_film_percent": 25, "absorption_of_a_small_sphere_in_water_um2_per_um3": {"400 to 700 nm": 19, "700 to 1350 nm": 8.0}, "mean_interband_ε2_from_800_to_2500_nm": 17}, "structure": {"cell": {"a": 6.349}, "sites": [["Rh", "4a", 0, 0, 0], ["In", "4c", 0.25, 0.25, 0.25], ["Sb", "4d", 0.75, 0.75, 0.75]], "relaxed_in": "r²SCAN", "starting_structure": "a calculated one, made by putting other elements into a structure from the Materials Project or the Crystallography Open Database and relaxing it with the learned potential PET-OMat"}, "ground_state": {"method": "r²SCAN", "program": "dft", "energy_above_hull_meV_per_atom": 46, "magnetic_order": "none"}, "notes_on_the_results": {"notes": ["The mean ε₁ first rises through zero at 1.70 eV, but with an ε₂ of 14 that is too damped to count as a plasmon. The lowest zero that is sharp, or has little loss, is the plasmon at 14.09 eV.", "Up to 8 eV, the mean ε₂ of the transitions between bands has local peaks of 18 at 2.4 eV and 16 at 5.4 eV. It is already over 1 at 0.3 eV, the lowest energy that is looked at, so no onset is given. A clear window, in which it stays under 1 just above the plasmon, is looked for only where the plasmon lies under 5 eV.", "Between 0.5 and 5 eV, a small sphere of it in water absorbs with its most prominent peak at 3.16 eV, where its cross-section for each volume is 48 μm² per μm³ and ε is −1.8 + 6.6i. The sphere's plasmon needs ε₁ near −3.5 and a small ε₂."]}, "run_times": {"this_property": ["r²SCAN single point with independent-particle optics (3 atoms, 1,024 k-points, 47 bands, k·p interpolation between the k-points): 19 s on 4 vCPUs (AMD EPYC)."]}}